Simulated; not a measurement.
{"formula": "SrFe12O19", "space_group": "P6_3/mmc", "property": "the optical frequencies, with the atoms that move in each", "method": {"name": "lattice dynamics at Γ, starting from the crystal as relaxed in PBEsol", "program": "our DFT code", "run_in": "PBEsol", "as_run": ["Our DFT code calculated the vibrations at Γ by perturbation theory in PBEsol, for the relaxed crystal, in its magnetic order."], "in_general": "The harmonic frequencies at the zone centre of the primitive cell are calculated in the ground state's own method and magnetic order, for a metal or an insulator. They leave out the longitudinal shift, anharmonicity and the rest of the zone, so they can't show that a crystal is stable. Against 15 or more crystals' measurements, r²SCAN's and HSE06's highest frequency was typically 2 or 3% off, more if soft. Our DFT code gives the force constants, or VASP the forces on displaced atoms, from which our own scripts take them. The scripts impose the crystal's symmetry and the acoustic sum rule, and find the modes.", "caveats": ["The ground state's runs didn't search the filling of the open d or f shell, so a state of lower energy, perhaps with a gap, may have been missed."]}, "notes": ["Our DFT code calculated the vibrations at Γ by perturbation theory in PBEsol, for the relaxed crystal, in its magnetic order."], "structure": {"cell": {"a": 5.574, "c": 21.884}, "sites": [["Sr", "2c", "1/3", "2/3", 0.25], ["Fe", "2a", 0, 0, 0], ["Fe", "2b", 0, 0, 0.25], ["Fe", "4f", "1/3", "2/3", 0.5249], ["Fe", "4f", "1/3", "2/3", 0.6928], ["Fe", "12k", 0.1634, 0.3268, 0.1106], ["O", "4e", 0, 0, 0.159], ["O", "4f", "1/3", "2/3", 0.0617], ["O", "6h", 0.8151, 0.6302, 0.25], ["O", "12k", 0.1511, 0.3022, 0.5559], ["O", "12k", 0.4954, 0.9908, 0.1531]], "relaxed_in": "PBEsol", "starting_structure": "a measured one from the Crystallography Open Database"}, "values": {"lowest_optical_vibration_at_Γ_in_cm⁻¹": 53, "highest_vibration_at_Γ_without_the_longitudinal_shift_in_cm⁻¹": 694}, "notes_on_the_results": {"notes": ["Optical vibrations at Γ in cm⁻¹, each with the element that has the largest share of its kinetic energy: 53 (×2, 54% Fe), 64 (×2, 71% Fe), 100 (×2, 68% Fe), 109 (49% Sr), 110 (×2, 78% Sr), 111 (72% Fe), 120 (×2, 76% Sr), 130 (87% Sr), 138 (47% Sr), 163 (×2, 64% Fe), 171 (×2, 75% Fe), 174 (×2, 84% Fe), 176 (×2, 81% Fe), 188 (86% Fe), 190 (×2, 75% Fe), 192 (77% Fe), 193 (78% Fe), 195 (88% Fe), 196 (×2, 66% Fe), 202 (59% O), 206 (63% O), 208 (85% Fe), 211 (×2, 78% Fe), 217 (75% Fe), 220 (76% Fe), 223 (95% Fe), 227 (82% Fe), 231 (×2, 73% Fe), 234 (87% Fe), 237 (×2, 77% Fe), 239 (×2, 76% Fe), 244 (65% O), 247 (×2, 73% Fe), 247 (55% O), 250 (×2, 60% Fe), 257 (×2, 90% Fe), 269 (80% Fe), 284 (×2, 59% Fe), 294 (×2, 91% Fe), 296 (86% Fe), 299 (86% Fe), 299 (72% Fe), 311 (67% Fe), 315 (×2, 87% Fe), 316 (74% Fe), 317 (×2, 52% O), 317 (×2, 59% O), 325 (×2, 52% O), 326 (×2, 52% Fe), 341 (×2, 69% Fe), 343 (×2, 79% Fe), 344 (70% Fe), 346 (×2, 78% Fe), 352 (×2, 70% Fe), 361 (96% Fe), 373 (95% Fe), 383 (86% O), 383 (86% O), 403 (65% O), 405 (68% O), 412 (×2, 92% O), 413 (×2, 90% O), 415 (92% O), 416 (91% O), 417 (×2, 86% O), 419 (×2, 93% O), 420 (×2, 67% O), 424 (73% O), 425 (75% O), 425 (×2, 70% O), 450 (×2, 95% O), 453 (×2, 91% O), 455 (×2, 95% O), 459 (×2, 94% O), 474 (×2, 97% O), 474 (×2, 96% O), 478 (×2, 89% O), 478 (×2, 78% O), 479 (×2, 95% O), 483 (×2, 85% O), 519 (90% O), 519 (88% O), 526 (81% O), 528 (80% O), 534 (90% O), 536 (90% O), 538 (91% O), 540 (90% O), 544 (89% O), 544 (×2, 86% O), 547 (93% O), 548 (×2, 83% O), 551 (77% O), 552 (81% O), 552 (82% O), 554 (82% O), 557 (×2, 87% O), 561 (×2, 84% O), 574 (82% O), 577 (83% O), 584 (×2, 89% O), 587 (×2, 92% O), 587 (83% O), 587 (×2, 86% O), 587 (×2, 87% O), 587 (×2, 86% O), 588 (×2, 83% O), 589 (83% O), 596 (×2, 88% O), 598 (×2, 88% O), 619 (×2, 90% O), 620 (×2, 89% O), 625 (×2, 92% O), 625 (×2, 91% O), 633 (96% O), 634 (95% O), 643 (99% O), 644 (97% O), 645 (92% O), 646 (94% O), 667 (95% O), 669 (95% O), 678 (98% O), 679 (98% O), 694 (×2, 84% O), 694 (×2, 84% O).", "Each element's frequency in cm⁻¹, if one of its atoms moved in every primitive cell, all in step, with the other atoms held, as a root mean square over sites and directions: Sr 124, Fe 319 and O 499. The root mean square of all the frequencies at Γ, with the three acoustic ones as zero, is 431 cm⁻¹."]}, "run_times": {"this_calculation": ["Our DFT code, PBEsol DFPT Γ-point phonons with their ground state (64 atoms, 243 k-points, spin-polarised): 19 h on 32 vCPUs (AMD EPYC)."]}}